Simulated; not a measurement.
{"formula": "Rh3CuGa4", "space_group": "I4/mmm", "property": "orbital make-up of the electronic states", "method": {"name": "r²SCAN, with Löwdin's projections of the states", "program": "our DFT code", "known_error": "In our tests on 61 crystals, our DFT code and VASP agreed within 0.05 eV on a centre and 1 point on a share nine times in ten, but another choice of orbitals often changes a share by 10 to 60% of itself, and typically moves a centre by 0.1 eV, or by 0.3 for an early metal's d and 0.7 for a metal's p."}, "notes": ["Our DFT code projects the states on free atoms' orbitals, made orthogonal by Löwdin's method, and our own script averages over energy, so counts and shares are approximate.", "A shell's centre is the mean energy of the middle 80% of its filled states, over all its element's atoms, and its marks are the means around their 10% and 90% points. Its count includes its share of the bonds, so a formally empty shell has one too.", "Energies are from the Fermi level, and states are counted down to −12 eV, or −17 for Ga 4s and Ga 4p. A shell may have gaps between its marks, so its centre is a mean and needn't be a level. Weight in a distant band can pull a mark far out, and the centre too.", "Densities of states are of both spins, and are converged to about 5%, except beside narrow peaks and in dips. Those at the Fermi level are averaged over about 0.1 eV, so beside a steep edge they take in its tail.", "The rest of the states lies in shells that aren't named, such as most elements' outer s, or in no orbital, as between the atoms. Most metals' empty p shells aren't projected on, so their neighbours' counts and shares take in part of that weight."], "structure": {"cell": {"a": 4.039, "c": 13.338}, "sites": [["Rh", "2a", 0, 0, 0], ["Rh", "4e", 0, 0, 0.2392], ["Cu", "2b", 0, 0, 0.5], ["Ga", "8g", 0, 0.5, 0.1264]], "relaxed_in": "r²SCAN", "starting_structure": "a calculated one from the Alexandria database"}, "values": {"filled_shells": {"Rh 4d": {"electrons_per_atom": 8.4, "centre_eV": -3.03, "lower_mark_eV": -5.5, "upper_mark_eV": -1.3}, "Cu 3d": {"electrons_per_atom": 9.7, "centre_eV": -3.66, "lower_mark_eV": -4.8, "upper_mark_eV": -2.6}, "Ga 4s": {"electrons_per_atom": 1.0, "centre_eV": -7.95, "lower_mark_eV": -10.4, "upper_mark_eV": -3.8}, "Ga 4p": {"electrons_per_atom": 2.2, "centre_eV": -4.66, "lower_mark_eV": -8.9, "upper_mark_eV": -1.2}}, "states_at_the_fermi_level_per_eV_per_atom": 0.29, "mean_states_per_eV_per_atom_in_ranges_from_the_fermi_level": {"−1.5 to 0 eV": 0.38, "−0.3 to 0 eV": 0.28, "0 to 0.3 eV": 0.26, "0 to 1.5 eV": 0.35}, "shares_at_the_fermi_level_percent": {"Rh 4d": 53, "Ga 4p": 28, "Ga 4s": 6, "Cu 3d": 5, "the rest": 9}, "states_at_the_fermi_level_per_eV_per_atom_of_its_element": {"Rh 4d": 0.4, "Cu 3d": 0.11, "Ga 4s": 0.035, "Ga 4p": 0.16}}, "ground_state": {"method": "r²SCAN", "program": "our DFT code", "energy_above_hull_meV_per_atom": 63, "magnetic_order": "none"}, "notes_on_the_results": {"notes": ["Within 1.5 eV of the Fermi level the density of states, per eV and atom and averaged over about 0.1 eV, is highest (0.74) at the lower end of that range. Within 1.5 eV of the Fermi level it is lowest (0.23) at +0.25 eV."]}, "run_times": {"this_property": ["Our DFT code, r²SCAN single point with density of states (8 atoms, 9×9×9 k-mesh, 17×17×17 k-mesh for the density of states): 15 s on 16 vCPUs (AMD EPYC)."]}}